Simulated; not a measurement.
{"formula": "Mg3Ru2PtSn3", "space_group": "P-62m", "property": "electric field gradients and quadrupole couplings", "method": {"name": "r²SCAN", "program": "dft", "known_error": "These runs use's own PAW data, which differ from the ground state's."}, "notes": ["The gradients are for atoms at rest. Vzz is the tensor's principal value of largest size. A coupling is the size of eQVzz/h, for the isotope's tabulated quadrupole moment Q (Stone, IAEA, INDC(NDS)-0833, 2021).", "Spin–orbit coupling is left out, which can move the gradients at and beside Pt and Sn. In our tests it moved some heavy elements' by next to nothing, and Bi's in Bi₂Se₃ by over half.", "We haven't compared a gradient at Pt with measurement, so the known error doesn't cover it."], "caution": "Some of these results are doubtful; see the notes after them.", "values": {"sites": {"Mg": {"Vzz_1e21_V_per_m2": -1.26, "asymmetry": 0.65, "isotope": "25Mg", "quadrupole_coupling_size_MHz": 6.09, "highest_NQR_line_MHz": 1.71}, "Ru": {"Vzz_1e21_V_per_m2": 6.59, "asymmetry": 0.0, "isotope": "101Ru", "quadrupole_coupling_size_MHz": 73.3, "highest_NQR_line_MHz": 22.0}, "Pt": {"Vzz_1e21_V_per_m2": 25.8, "asymmetry": 0.0, "Vzz_axis": "along c"}, "Sn": {"Vzz_1e21_V_per_m2": 10.3, "asymmetry": 0.42}}}, "structure": {"cell": {"a": 7.468, "c": 3.303}, "sites": [["Mg", "3f", 0.2738, 0, 0], ["Ru", "2c", "1/3", "2/3", 0], ["Pt", "1b", 0, 0, 0.5], ["Sn", "3g", 0.6167, 0, 0.5]], "relaxed_in": "r²SCAN", "starting_structure": "a calculated one from the Alexandria database"}, "ground_state": {"method": "r²SCAN", "program": "dft", "energy_above_hull_meV_per_atom": 80, "magnetic_order": "none"}, "notes_on_the_results": {"notes": ["By Löwdin's projections in the DFT code, Pt's d orbitals hold 9.38 electrons, and dxy + dx²−y² − (dxz + dyz)/2 − dz² is −0.05, with z along the axis of Vzz. These counts move charge from anions to cations, so they compare only between sites with like neighbours, and to about 0.03 electron. A positive imbalance makes Vzz more positive, but uneven p orbitals, which aren't counted, often outweigh it.", "The gradient at Pt is what is left of large parts that cancel.", "At Mg, Ru and Sn, a coarser mesh of k-points may change the gradient by up to a quarter, or by 0.04 × 10²¹ V/m² where it is small."]}, "run_times": {"this_property": ["r²SCAN single point with electric field gradients (9 atoms, 3,025 k-points): 2.5 min on 4 vCPUs (Intel Xeon).", "r²SCAN single point with electric field gradients on a coarser k-mesh as a check (9 atoms, 1,539 k-points): 60 s on 4 vCPUs (Intel Xeon).", "r²SCAN single point (9 atoms, 735 k-points): 23 s on 4 vCPUs (AMD EPYC).", "Together these used 15 vCPU-minutes."]}}